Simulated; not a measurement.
{"formula": "HgCrNpO6", "space_group": "C2/c", "property": "relaxed structure and formation energy", "method": {"name": "r²SCAN+U (U = 1 eV on Cr and 1 eV on Np)", "program": "dft", "known_error": "On 18 oxides and halides of Np and Pu in our tests, each left out of the fit of its elements' energies, it missed measured formation enthalpies by 0.04 eV per atom on average, but, partly against estimated enthalpies, it put some halides 0.05 to 0.27 too low."}, "notes": ["A learned potential took the relaxation's first steps, and DFT finished it. No distortion of lower symmetry was looked for, except any that an order of spins or orbitals brings, so the crystal may be unstable against one.", "The values with spin–orbit coupling rest on a further run, with no atom moved and the spins started along c. All the others leave it out.", "The hull is built from a list of measured and predicted phases of these elements, in the same method. Most of those were relaxed by a learned potential and then loosely by DFT, which in a few left the potential's cell as it was.", "The energies of the metals with a U, and of O₂, F₂ and Cl₂, each have a shift that is fitted to measured formation enthalpies.", "A label such as O1 counts that element's sites, in the structure's order.", "Our list of phases has no other structure of this formula, so none was compared.", "The moments on neptunium are the spins alone, without the orbital moment, which opposes the spin and is usually as large or larger. The real moments on neptunium, and their order, may be quite different, or they may vanish.", "Neptunium has no stable isotope, so this crystal is radioactive.", "The formation energy isn't corrected for spin–orbit coupling.", "In our tests on oxides, the gap in r²SCAN with a U missed measured ones by 0.5 eV on average, and was about as often too wide as too narrow.", "r²SCAN+U can choose the wrong magnetic order, or give one to a crystal that really has none.", "With a U, an order of the d orbitals can distort a crystal far more than it really does."], "caution": "Some of these results are doubtful; see the notes after them.", "structure": {"cell": {"a": 5.568, "b": 8.901, "c": 10.01, "beta": 91.26}, "sites": [["Hg", "4a", 0, 0, 0], ["Cr", "4e", 0, 0.2826, 0.25], ["Np", "4e", 0, 0.6258, 0.25], ["O", "8f", 0.12, 0.4522, 0.1468], ["O", "8f", 0.1453, 0.1486, 0.1378], ["O", "8f", 0.1887, 0.2236, 0.6509]], "relaxed_in": "r²SCAN+U (U = 1 eV on Cr and 1 eV on Np)", "before_relaxation": {"source": "a calculated one from the Alexandria database", "space_group": "P-31c", "cell": {"a": 5.392, "c": 9.874}, "sites": [["Hg", "2b", 0, 0, 0], ["Cr", "2c", "1/3", "2/3", 0.25], ["Np", "2d", "2/3", "1/3", 0.25], ["O", "12i", 0.0019, 0.3639, 0.1422]]}}, "values": {"formation_energy_eV_per_atom": -1.998, "energy_above_hull_meV_per_atom": 85, "band_gap_eV": 0.39, "gap_is_direct": false, "least_direct_gap_eV": 0.71, "density_g_per_cm3": 7.84, "volume_Å3_per_atom": 13.78, "magnetic_order": "ferromagnetic", "kind_of_order_is_decided_in_this_method": false, "net_moment_μB_per_formula_unit": 3.0, "band_gap_with_spin_orbit_eV": 0.34, "dimensions_of_bonding": 3, "is_polar": false, "nearest_neighbours_Å": {"Cr–O": 1.84, "Np–O": 1.98, "Hg–O": 2.06}, "neighbours": {"Hg": "6 O (2 at 2.06, 2 at 2.64 and 2 at 2.70 Å, the nearest two 180° apart)", "Cr": "6 O (2 at 1.84, 2 at 1.95 and 2 at 1.98 Å) [CrO₆ octahedron, angles 79 to 99°]", "Np": "6 O (4 at 1.98 and 2 at 2.26 Å) [NpO₆ octahedron, uneven bonds, angles 74 to 99°]", "O1": "1 Cr at 1.95 Å, 1 Np at 1.98 Å and 1 Hg at 2.64 Å", "O2": "1 Cr at 1.84 Å, 1 Hg at 2.06 Å and 1 Np at 2.26 Å", "O3": "1 Cr at 1.98 Å, 1 Np at 1.98 Å and 1 Hg at 2.70 Å"}, "shortest_distances_of_other_pairs_Å": {"Cr–Np": 3.05, "Hg–Cr": 3.55, "Hg–Np": 3.87}, "lowest_mixture_of_other_formulas": [{"formula": "Hg3CrO6", "space_group": "P-1", "share_of_atoms": 0.37, "formation_energy_eV_per_atom": -0.977, "structure_is_from": "our own calculations"}, {"formula": "Np2O5", "space_group": "C2/c", "share_of_atoms": 0.346, "formation_energy_eV_per_atom": -3.232, "structure_is_from": "the Materials Project"}, {"formula": "CrO2", "space_group": "P4_2/mnm", "share_of_atoms": 0.185, "formation_energy_eV_per_atom": -2.077, "structure_is_from": "the Materials Project"}, {"formula": "CrNpO6", "space_group": "P-1", "share_of_atoms": 0.099, "formation_energy_eV_per_atom": -2.225, "structure_is_from": "our own calculations"}], "energy_above_that_mixture_meV_per_atom": 85}, "notes_on_the_results": {"notes": ["The crystal's relaxation moved far from the starting structure.", "The crystal's relaxation began in space group P-31c with 18 atoms in the primitive cell, and didn't keep that symmetry.", "Through its 6 O, Hg shares corners with 6 Cr and 6 Np. Through its 6 O, Cr shares edges with 3 Np, and corners with 6 Hg. Through its 6 O, Np shares edges with 3 Cr, and corners with 6 Hg.", "The formation energy is relative to solid Hg, Cr's fitted energy, Np's fitted energy and O₂'s fitted energy.", "The magnetic order is undecided, since no other order was obtained on this structure.", "Occupations of the d and f shells' natural orbitals, out of 1 for each spin, with U = 1 eV on Cr and 1 eV on Np: Cr, majority 0.96 × 2, 0.43, 0.40, 0.35 and minority 0.33, 0.30, 0.21, 0.14, 0.13; Np, majority 1.00, 0.45 × 2, 0.23, 0.16, 0.13, 0.12 and minority 0.33, 0.31, 0.16, 0.14, 0.11, 0.10, 0.02. These 5f orbitals are found without spin–orbit coupling, which would mix them, so the real states are combinations of them.", "The electrons with a U may settle in several states, and this is the lowest that a search found in this cell. The orbitals with a U have less symmetry than the starting structure, and the atoms were free to follow.", "The band gap is indirect, from Γ to the zone-boundary point k = (0, 1, 0). Both edges of the gap belong to the majority spin. The least direct gap within one spin lies at the zone-boundary point k = (0, 1, 0). Here k is in the reciprocal axes of the conventional cell.", "Spin–orbit coupling changes the gap by at most a third, and on average narrows the direct gaps by under a third of the least one, so the bands are taken not to be inverted by it."]}, "run_times": {"relaxation_and_ground_state": ["The learned potential PET-OMat, first guess at the structure, which DFT may not use (18 atoms): 14 s on 4 vCPUs (Intel Xeon).", "r²SCAN+U single point, 27 runs (18 atoms): from 30 s (24 k-points, spin-polarised, light settings) to 3.2 min (48 k-points, spin-polarised) on 4 vCPUs, summing to 35 min.", "r²SCAN+U single point, 73 runs (spin-polarised): from 14 s (18 atoms, 108 k-points, light settings) to 6.5 min (36 atoms, 96 k-points) on 16 vCPUs, summing to 94 min.", "r²SCAN+U search for the lowest filling of the orbitals, 3 runs (18 atoms, 12 k-points, spin-polarised, light settings): 31 s to 2.3 min each on 4 vCPUs (Intel Xeon), summing to 3.4 min.", "r²SCAN+U relaxation, 10 runs (spin-polarised): from 29 s (18 atoms, 75 k-points, 2 steps) to 25 min (18 atoms, 196 k-points, 30 steps) on 16 vCPUs (Intel Xeon), summing to 2.0 h.", "r²SCAN+U relaxation, stopped by an error (18 atoms, 196 k-points, spin-polarised, 31 steps): 27 min on 16 vCPUs (Intel Xeon).", "r²SCAN+U single point with band energies, 3 runs (18 atoms, spin-polarised): from 27 s (48 k-points, bands at 15 k-points) to 91 s (180 k-points, bands at 163 k-points) on 16 vCPUs (Intel Xeon), summing to 2.6 min.", "r²SCAN+U+SOC single point with band energies, 2 runs (18 atoms, 48 k-points): 2.6 min (bands at 15 k-points) and 14 min (with a search for the band edges over many further k-points) on 16 vCPUs (Intel Xeon).", "Together these used 72 vCPU-hours."]}}